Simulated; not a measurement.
{"formula": "Tl2SrHgBr6", "space_group": "R3", "property": "effective masses", "method": {"name": "r²SCAN+rVV10 without spin–orbit coupling or phonons, as the bare bands' conductivity masses, averaged over each edge's carriers at 300 K", "program": "The DFT code and BoltzTraP2 26.3.1", "known_error": "We have no test on bands as narrow as its holes', whose masses depend strongly on the functional, and whose real carriers often hop as small polarons, while in our tests the electrons' masses of 12 semiconductors were 8% off HSE06's."}, "notes": ["A carrier's mass is the harmonic mean over directions.", "The distance to the next band is the least at one k-point, among the states within 0.1 eV of the edge.", "Spin–orbit coupling on its heavy atoms can change the masses markedly.", "Coordinates of k are in the reciprocal axes of the conventional cell.", "The remaining notes are on the crystal's structure and ground state.", "Without spin–orbit coupling, the gap in r²SCAN+rVV10 of a halide of Tl or Pb is typically about 10% too narrow."], "values": {"electron_mass_mₑ": 1.6, "electron_masses_by_direction_mₑ": {"in the ab plane": 1.9, "along c": 1.3}, "electron_density_of_states_mass_mₑ": 2.1, "effective_density_of_conduction_states_at_300_K_per_cm3": 7.7e+19, "conduction_bottom_at": "Γ", "distance_to_the_next_conduction_band_eV": 1.68, "hole_mass_mₑ": 3.7, "hole_masses_by_direction_mₑ": {"in the ab plane": 3.2, "along c": 5.5}, "hole_density_of_states_mass_mₑ": 6.4, "effective_density_of_valence_states_at_300_K_per_cm3": 4e+20, "valence_top_at": "zone-boundary point k = (0, 0, 1.5)", "distance_to_the_next_valence_band_eV": 0.02}, "structure": {"cell": {"a": 7.984, "c": 18.935}, "sites": [["Tl", "3a", 0, 0, 0], ["Tl", "3a", 0, 0, 0.4971], ["Sr", "3a", 0, 0, 0.7252], ["Hg", "3a", 0, 0, 0.2254], ["Br", "9b", 0.072, 0.3328, 0.2957], ["Br", "9b", 0.0829, 0.7192, 0.7985]], "relaxed_in": "r²SCAN+rVV10", "starting_structure": "a calculated one from the Alexandria database"}, "ground_state": {"method": "r²SCAN+rVV10", "program": "dft", "energy_above_hull_meV_per_atom": 80, "magnetic_order": "none"}, "run_times": {"this_property": ["r²SCAN+rVV10 single point with band energies (10 atoms, 3×3×3 k-mesh, bands at 30 k-points): 18 s on 4 vCPUs (Intel Xeon).", "r²SCAN+rVV10 single point with band energies, 4 runs (10 atoms, 3×3×3 k-mesh): from 19 s (bands at 272 k-points) to 43 s (bands at 320 k-points) on 16 vCPUs (Intel Xeon), summing to 2.0 min.", "BoltzTraP2, band interpolation and Boltzmann transport (10 atoms, 5 bands, 494 irreducible k-points): 6 s on 4 vCPUs (AMD EPYC).", "Together these used 34 vCPU-minutes."]}}